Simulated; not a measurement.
{"formula": "Ca4AgAuN", "space_group": "Cmcm", "property": "electric field gradients and quadrupole couplings", "method": {"name": "r²SCAN", "program": "dft", "known_error": "These runs use's own PAW data, which differ from the ground state's."}, "notes": ["The gradients are for atoms at rest. Vzz is the tensor's principal value of largest size. A coupling is the size of eQVzz/h, for the isotope's tabulated quadrupole moment Q (Stone, IAEA, INDC(NDS)-0833, 2021). A site's number counts its element's sites in the structure's order.", "Spin–orbit coupling is left out, which can move the gradients at and beside Au. In our tests it moved some heavy elements' by next to nothing, and Bi's in Bi₂Se₃ by over half."], "caution": "Some of these results are doubtful; see the notes after them.", "values": {"sites": {"Ca1": {"Vzz_1e21_V_per_m2": -3.94, "asymmetry": 0.0, "isotope": "43Ca", "quadrupole_coupling_size_MHz": 3.89, "highest_NQR_line_MHz": 0.834}, "Ca2": {"Vzz_1e21_V_per_m2": -3.84, "asymmetry": 0.01, "isotope": "43Ca", "quadrupole_coupling_size_MHz": 3.78, "highest_NQR_line_MHz": 0.811}, "Ca3": {"Vzz_1e21_V_per_m2": -9.96, "asymmetry": 0.11, "isotope": "43Ca", "quadrupole_coupling_size_MHz": 9.83, "highest_NQR_line_MHz": 2.1}, "Ag": {"Vzz_1e21_V_per_m2": 3.18, "asymmetry": 0.11}, "Au": {"Vzz_1e21_V_per_m2": 6.67, "asymmetry": 0.13, "Vzz_axis": "along b (towards a neighbouring Ca)", "isotope": "197Au", "quadrupole_coupling_size_MHz": 88.2, "highest_NQR_line_MHz": 44.2}, "N": {"Vzz_1e21_V_per_m2": 1.14, "asymmetry": 0.02, "isotope": "14N", "quadrupole_coupling_size_MHz": 0.563, "highest_NQR_line_MHz": 0.424}}}, "structure": {"cell": {"a": 6.725, "b": 15.21, "c": 6.735}, "sites": [["Ca", "4c", 0, 0.0866, 0.25], ["Ca", "4c", 0, 0.4097, 0.25], ["Ca", "8d", 0.25, 0.25, 0], ["Ag", "4c", 0, 0.6077, 0.25], ["Au", "4c", 0, 0.8871, 0.25], ["N", "4c", 0, 0.2498, 0.25]], "relaxed_in": "r²SCAN", "starting_structure": "a calculated one from the Alexandria database"}, "ground_state": {"method": "r²SCAN", "program": "dft", "energy_above_hull_meV_per_atom": 58, "magnetic_order": "none"}, "notes_on_the_results": {"notes": ["At Au, a coarser mesh of k-points changes the gradient by 6%.", "By Löwdin's projections in the DFT code, Au's d orbitals hold 9.74 electrons, and dxy + dx²−y² − (dxz + dyz)/2 − dz² is +0.01, with z along the axis of Vzz. These counts move charge from anions to cations, so they compare only between sites with like neighbours, and to about 0.03 electron. A positive imbalance makes Vzz more positive, but uneven p orbitals, which aren't counted, often outweigh it.", "The gradient at Au is less sure than the known error says. Those of linear gold(I) were 11 to 38% too small, and those of square-planar gold(III) up to 1.9 mm/s off, most of all where the measured one is near zero.", "At Ca1, Ca2, Ca3, Ag and N, a coarser mesh of k-points may change the gradient by up to a quarter, or by 0.04 × 10²¹ V/m² where it is small."]}, "run_times": {"this_property": ["r²SCAN single point with electric field gradients (14 atoms, 640 k-points): 70 s on 4 vCPUs (Intel Xeon).", "r²SCAN single point with electric field gradients on a coarser k-mesh as a check (14 atoms, 288 k-points): 48 s on 4 vCPUs (Intel Xeon).", "r²SCAN single point (14 atoms, 288 k-points): 19 s on 16 vCPUs (AMD EPYC).", "Together these used 13 vCPU-minutes."]}}